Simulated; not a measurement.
{"formula": "KMgF3", "space_group": "Pm-3m", "property": "point defect", "of": {"defect": "S on F's site"}, "method": {"name": "HSE06 supercell at one k-point, with the atoms held where r²SCAN left them after a search in PBEsol, and corrected for its size", "program": "VASP 6.6.1, with our DFT code for the band gap and the permittivities, and pydefect 0.10.1 for the correction"}, "notes": ["The remaining notes are on the crystal's structure and ground state.", "The gap of a halide in r²SCAN is typically 25 to 35% too narrow, by our tests."], "caution": "Some of these results are doubtful; see the notes after them.", "structure": {"cell": {"a": 3.981}, "sites": [["K", "1a", 0, 0, 0], ["Mg", "1b", 0.5, 0.5, 0.5], ["F", "3c", 0, 0.5, 0.5]], "relaxed_in": "r²SCAN", "starting_structure": "a measured one from the Crystallography Open Database"}, "values": {"host_band_gap_eV": 9.61, "stable_charges": [3, 2, 1, 0, -1], "further_charges_may_be_stable": true, "transition_levels": [{"charges": "+3/+2", "above_valence_band_eV": 1.54, "below_conduction_band_eV": 8.06}, {"charges": "+2/+1", "above_valence_band_eV": 1.91, "below_conduction_band_eV": 7.7}, {"charges": "+1/0", "above_valence_band_eV": 2.91, "below_conduction_band_eV": 6.7}, {"charges": "0/-1", "above_valence_band_eV": 5.27, "below_conduction_band_eV": 4.34}]}, "ground_state": {"method": "r²SCAN", "program": "our DFT code", "energy_above_hull_meV_per_atom": 0, "magnetic_order": "none"}, "notes_on_the_results": {"notes": ["Charges from +3 to −1 were calculated, in a supercell of 60 atoms whose images lie 9.8 Å apart. There, at one mean-value k-point, away from Γ, VASP relaxed 17 defect structures with PBEsol, and then, with r²SCAN, the best at each charge that the defect held. A relaxation stops, often at its first step in the second functional, once it is predicted to gain under 4 meV more in the first or 8 meV in the second, and that gain is counted. One that runs out of steps may have up to 50 meV left. The size correction (after Kumagai and Oba) uses a static permittivity of 6.2.", "VASP then ran HSE06 on five of the defect's structures and on the perfect cell, with the atoms held. Those are the states that were stable in r²SCAN or might become so, and the hybrid hasn't tested any other charge. The valence-band top is the perfect cell's highest level, moved by r²SCAN's step from its k-point to the true top, and the gap of 9.6 eV is HSE06's by our DFT code.", "As the Fermi level rises through the gap, the defect's charge goes from +3 to +2, then +1, then 0, then −1. (+3/+2) lies 1.54 eV above the valence-band top and 8.06 eV below the conduction-band bottom. (+2/+1) lies 1.91 eV above the valence-band top and 7.70 eV below the conduction-band bottom. (+1/0) lies 2.91 eV above the valence-band top and 6.70 eV below the conduction-band bottom. (0/−1) lies 5.27 eV above the valence-band top and 4.34 eV below the conduction-band bottom.", "Counting from the valence-band top, the study from r²SCAN's energies, in the same gap, has (+3/+2) at 1.32 eV; (+2/+1) at 1.70 eV; (+1/0) at 2.99 eV; (0/−1) at 5.33 eV.", "At a charge of −1, it has 2 Mg at 2.22 Å and 4 K at 2.89 Å, where F had 2 Mg at 1.99 Å and 4 K at 2.81 Å. At a charge of 0, with one unpaired electron and 79% of the atoms' spin on one S, it has 2 Mg at 2.29 Å and 4 K at 2.94 Å, where F had 2 Mg at 1.99 Å and 4 K at 2.81 Å. At a charge of +1, with two unpaired electrons and 78% of the atoms' spin on one S, it has 2 Mg at 2.35 Å, 4 F at 2.77 Å and 4 K at 3.01 Å, where F had 2 Mg at 1.99 Å, 4 K at 2.81 Å and 4 F at 2.81 Å. At a charge of +2, with one unpaired electron and 78% of the atoms' spin on one S, it has 2 F at 1.89 Å, where F had 2 Mg at 1.99 Å and 4 K at 2.81 Å (of which 4 K are now 3.03 to 3.07 Å away and 2 Mg are now 2.39 Å away), and 2 F atoms have moved 0.9 Å towards the defect's site. At a charge of +3, it has 3 F at 1.75 to 2.06 Å and 2 K at 2.62 to 2.99 Å, where F had 2 Mg at 1.99 Å and 4 K at 2.81 Å (of which 2 K are now 3.56 to 3.98 Å away and 2 Mg are now 2.64 to 2.68 Å away), and lies 1.1 Å off the site, and 2 F atoms have moved 0.9 to 1.0 Å towards the defect's site.", "At a charge of +3, HSE06 leaves a force of 0.8 eV/Å, net of any in the perfect cell, on an atom, so that state might gain up to some tenths of an eV by relaxing.", "No charge more positive than +3 was calculated, though it may reach one, so a level may be missing. Each charge's spin was chosen at a k-point that splits degenerate levels, and in PBEsol unless another came close there, so a higher one may be the true one. Only the nearest neighbours are listed, so longer bonds may be left out.", "In the study in r²SCAN, the last hole at a charge of +3 is bound hardly more deeply, if at all, than one that traps itself in the perfect crystal, which gains 1.33 eV with its self-interaction avoided. So it may belong or pass to the host, and that charge may not be stable. HSE06 often makes so wide a gap too narrow, by a few tenths of an eV or, in the widest, by over 2 eV, so levels may lie further from one edge or both than is given, and one just inside the true gap may be missed."], "on_the_method": {"known_error": "Only two deep acceptors' levels were checked, which were 0.06 and 0.13 eV deeper than measured."}}, "run_times": {"this_property": ["Our DFT code, r²SCAN single point (5 atoms, 128 k-points): 5 s on 4 vCPUs (AMD EPYC).", "Our DFT code, HSE06 single point with band energies (5 atoms, 5×5×5 k-mesh, bands at 1 k-point): 14 s on 16 vCPUs (AMD EPYC).", "Our DFT code, r²SCAN single point with band energies (5 atoms, 250 k-points, bands at 4 k-points): 5 s on 4 vCPUs (AMD EPYC).", "Our DFT code, r²SCAN DFPT Γ-point phonons, permittivity and Born charges with their ground state (5 atoms, 128 k-points, further k-points of its own for the field's response): 13 s on 4 vCPUs (AMD EPYC).", "pydefect, finite-size charge corrections, 23 runs: 2 to 3 s each on 4 vCPUs (AMD EPYC), summing to 62 s.", "Its runs, timed or not, include those on the perfect crystal, and the semilocal search for the defect's structures."]}}